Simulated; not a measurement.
{"material": "amorphous SiO₂/largely crystalline HfO₂ with an oxide layer of V", "family": "dipole layers between amorphous silica and largely crystalline hafnia", "design": {"dopant": "V", "codopant": null, "share": 50}, "added_cations_1e14_per_cm2": {"V": 7.26}, "method": "Learned potentials made this structure. NEP89 quenched the two films, and PET-MAD relaxed them, and then, with every mass set to 25 u, melted the middle of the stack at 5000 K, held it at 3200 K for 4.5 ps, cooled it to 1400 K in 9 ps and then to 100 K, and relaxed it. r²SCAN at 500 eV (PAW, Γ point, dipole correction) then relaxed it for up to 12 steps, towards 0.12 eV/Å. Atoms tagged 0 stayed where the potentials put them, and those tagged 2 moved as one body. The undoped stacks' and crystalline oxides' values were calculated beforehand in the DFT code, with the same PAW files. A threshold shift is the vacuum step of a blank, which is the same stack with a layer of HfO₂, less this stack's.", "check_against_measurements": "This method missed its check: for six elements, differences between mean shifts were 0.32 V off, where 0.25 was allowed and predicting no change gives 0.44. That supports a large change's direction, and not its size. The other quantities are unchecked. No measured shift was compared for V.", "limits": "There is no silicon channel, gate metal or fixed charge, and the layer was put at the interface by hand. The potentials have no explicit long-range electrostatics. PET-MAD's energies favour large dipoles more than r²SCAN's do, so it probably exaggerates differences between layers. The slab's free faces can set its gap. The melt's height is fixed by an assumed volume for each oxide, which the added thickness mostly repeats.", "note": "This is one small glass. Its step scatters from glass to glass by 0.6 to 1.2 V, depending on the layer, so only the mean of many is a prediction. A state's shares are as the DFT code divides it among the atoms, and another division would give other shares.", "zero_of_the_shifts": "The blank only adds HfO₂ to HfO₂, which should shift nothing, yet its vacuum step lies 0.26 ± 0.05 V from that of the stack with no layer, for an unknown cause. So the zero of these shifts is unsure by about that much, and those from the blank were mostly more negative than the measured ones.", "threshold_shift_of_all_cells_V": {"mean": -0.254, "standard_error": 0.067, "cells": 125, "mean_from_the_stack_with_no_layer": 0.003}, "r2SCAN": {"vacuum_step_hafnia_less_silica_eV": -1.26, "slab_gap_eV": 2.023, "highest_filled_state_shares": {"O": 0.95, "Si": 0.0, "Hf": 0.02, "V": 0.03}, "lowest_empty_state_shares": {"O": 0.24, "Si": 0.0, "Hf": 0.03, "V": 0.73}, "threshold_shift_V": -0.155, "largest_force_left_eV_per_angstrom": 0.071, "dopants": {"V": {"effective_coordination_number": 3.92, "oxygen_bond_angstrom": 1.724, "share_of_its_oxygens_on_Si": 0.13, "share_of_its_oxygens_on_Hf": 0.68}}, "Si_O_Si_bridges": 46, "oxygens_on_one_Si": 4, "O_O_bonds": 0}, "structure_from_the_learned_potentials": {"cell_angstrom": [10.5, 10.5, 30.0], "elements": "O O O O O Si Si O Si Si Si O Si Si O O O Si O Si Si O O Si Si Si O O O O O Si O O O O O O O O Si O O O Si O O O O O O O O Si O O O Si Si O Si Si Si O Si O Si O O O O O Hf O O O Hf O Hf O O O O O O O Hf O O O Hf Hf O O O O Hf O O O O O O Hf Hf O Hf O Hf O O Hf O O Hf Hf O O Hf O Hf O Hf O Hf O Hf O O Hf O Hf O O Hf O O O O O O O Hf Hf V V V O V V O O O O O O O O O V O O O O O O O V V O O O", "tags": "1010110000001111001011010011000100110011101000010101110010110100101101102112222212121122122122212121111111122221112221122112111222121212212112111111111111111111111111111111", "positions_angstrom": [[9.671, 7.164, 10.352], [6.463, 9.793, 5.251], [8.409, 5.738, 12.234], [7.145, 3.904, 5.632], [5.782, 5.208, 12.405], [9.274, 0.735, 8.977], [5.062, 9.721, 6.089], [4.737, 3.018, 6.175], [2.286, 0.317, 6.169], [1.471, 7.931, 7.438], [6.609, 5.971, 8.524], [3.157, 4.156, 7.905], [2.128, 5.816, 11.706], [9.652, 5.768, 11.205], [1.203, 8.184, 9.037], [3.144, 4.782, 12.412], [5.326, 6.929, 8.15], [5.747, 4.28, 6.367], [2.4, 7.284, 12.327], [3.699, 2.698, 7.365], [0.036, 8.527, 10.118], [4.839, 3.139, 11.086], [3.79, 0.089, 5.533], [4.617, 4.108, 12.383], [8.681, 3.822, 6.2], [6.807, 9.943, 8.519], [9.684, 9.823, 9.648], [4.715, 9.124, 11.609], [4.597, 8.189, 5.98], [6.177, 4.528, 7.918], [0.676, 4.201, 8.544], [3.91, 2.226, 10.109], [8.748, 3.639, 7.82], [8.982, 10.395, 5.312], [0.556, 5.498, 11.964], [6.783, 5.89, 10.103], [1.889, 9.407, 6.881], [8.011, 6.479, 7.804], [9.8, 2.084, 9.706], [7.631, 0.782, 8.949], [2.153, 4.304, 9.164], [4.516, 2.015, 8.584], [4.78, 3.306, 13.764], [9.978, 0.842, 7.528], [9.97, 1.032, 5.912], [5.452, 10.163, 7.628], [8.366, 7.775, 5.489], [2.464, 2.973, 10.046], [2.732, 6.909, 7.186], [0.562, 8.946, 11.577], [0.962, 0.732, 5.305], [2.561, 9.896, 12.857], [3.62, 0.801, 10.795], [1.567, 8.616, 12.793], [9.45, 2.54, 5.553], [2.49, 1.681, 7.042], [6.732, 7.614, 12.062], [7.912, 9.303, 5.83], [6.301, 8.974, 11.383], [6.601, 9.028, 9.813], [9.066, 6.73, 6.544], [6.923, 6.068, 11.702], [4.341, 6.862, 6.84], [4.889, 5.607, 5.935], [3.856, 10.398, 12.097], [9.337, 5.275, 5.862], [9.764, 3.582, 9.067], [7.085, 10.166, 12.218], [0.046, 7.358, 6.874], [2.369, 5.628, 10.085], [9.279, 4.551, 10.229], [7.828, 9.237, 7.464], [9.61, 9.338, 23.209], [1.372, 7.684, 18.956], [6.621, 5.756, 21.065], [0.223, 0.588, 22.929], [6.942, 7.587, 24.3], [5.79, 2.338, 24.739], [4.351, 2.336, 23.219], [2.982, 9.329, 24.682], [9.355, 9.342, 21.014], [0.538, 5.838, 24.745], [9.175, 5.612, 17.181], [5.791, 5.841, 24.739], [4.064, 9.281, 21.072], [9.332, 2.322, 21.042], [6.942, 4.088, 24.305], [2.981, 5.832, 24.693], [1.539, 9.291, 20.856], [0.224, 4.086, 22.932], [9.607, 2.338, 23.212], [2.586, 7.499, 20.585], [2.945, 0.586, 22.734], [5.47, 4.086, 22.923], [2.982, 2.328, 24.698], [1.572, 5.632, 20.367], [9.609, 5.838, 23.208], [8.314, 2.266, 16.829], [0.538, 2.335, 24.749], [6.635, 0.524, 18.961], [6.842, 9.354, 20.801], [4.214, 2.388, 20.954], [1.447, 0.503, 19.036], [0.172, 9.333, 19.205], [0.29, 2.224, 19.373], [4.765, 0.726, 13.185], [6.678, 1.255, 16.948], [5.472, 7.584, 22.914], [4.353, 5.834, 23.218], [2.948, 7.574, 22.733], [8.229, 2.341, 24.677], [8.038, 7.585, 20.606], [6.848, 2.374, 20.596], [4.251, 0.512, 19.286], [1.69, 7.583, 24.318], [1.689, 4.083, 24.325], [8.198, 4.088, 22.72], [9.432, 0.616, 19.111], [2.863, 4.086, 20.525], [8.198, 0.592, 22.72], [6.939, 0.588, 24.302], [4.026, 5.862, 21.18], [2.677, 0.497, 20.63], [8.229, 9.338, 24.67], [0.113, 6.014, 18.728], [9.239, 5.879, 21.048], [8.09, 0.546, 20.58], [2.946, 4.075, 22.741], [0.539, 9.335, 24.746], [4.355, 9.334, 23.211], [0.104, 9.178, 17.053], [1.691, 0.584, 24.32], [4.523, 4.673, 19.206], [0.226, 7.588, 22.924], [8.218, 4.162, 20.539], [5.79, 9.338, 24.732], [8.23, 5.842, 24.672], [7.665, 9.955, 16.84], [8.2, 7.586, 22.717], [4.174, 7.422, 19.319], [2.146, 3.357, 18.749], [5.468, 0.588, 22.917], [1.916, 3.759, 16.842], [5.346, 9.162, 19.442], [7.515, 5.459, 17.19], [4.055, 2.735, 15.251], [6.632, 8.715, 16.296], [9.988, 0.483, 15.078], [6.314, 0.11, 13.738], [5.429, 1.91, 19.622], [2.424, 2.421, 15.162], [10.036, 3.238, 14.887], [3.921, 3.969, 16.398], [9.86, 4.083, 19.273], [6.533, 7.412, 19.214], [6.047, 9.163, 14.643], [7.16, 4.86, 18.862], [1.624, 2.324, 20.927], [8.778, 8.484, 15.14], [5.392, 5.985, 19.823], [5.589, 2.657, 18.184], [1.245, 5.504, 17.181], [6.849, 7.059, 16.563], [0.87, 8.522, 14.235], [7.008, 4.408, 16.105], [4.926, 1.414, 15.947], [7.16, 1.145, 14.662], [10.187, 9.233, 15.419], [9.78, 2.042, 15.897], [9.329, 7.654, 19.062], [0.448, 2.324, 17.195], [5.336, 9.15, 17.289]]}, "structure_after_r2SCAN": {"cell_angstrom": [10.5, 10.5, 30.0], "elements": "O O O O O Si Si O Si Si Si O Si Si O O O Si O Si Si O O Si Si Si O O O O O Si O O O O O O O O Si O O O Si O O O O O O O O Si O O O Si Si O Si Si Si O Si O Si O O O O O Hf O O O Hf O Hf O O O O O O O Hf O O O Hf Hf O O O O Hf O O O O O O Hf Hf O Hf O Hf O O Hf O O Hf Hf O O Hf O Hf O Hf O Hf O Hf O O Hf O Hf O O Hf O O O O O O O Hf Hf V V V O V V O O O O O O O O O V O O O O O O O V V O O O", "tags": "1010110000001111001011010011000100110011101000010101110010110100101101102112222212121122122122212121111111122221112221122112111222121212212112111111111111111111111111111111", "positions_angstrom": [[9.677, 7.191, 10.396], [6.463, 9.793, 5.251], [8.419, 5.703, 12.239], [7.145, 3.904, 5.632], [5.767, 5.25, 12.41], [9.278, 0.74, 8.982], [5.062, 9.721, 6.089], [4.737, 3.018, 6.175], [2.286, 0.317, 6.169], [1.471, 7.931, 7.438], [6.609, 5.971, 8.524], [3.157, 4.156, 7.905], [2.154, 5.799, 11.698], [9.666, 5.777, 11.215], [1.201, 8.184, 9.037], [3.141, 4.755, 12.433], [5.326, 6.929, 8.15], [5.747, 4.28, 6.367], [2.474, 7.276, 12.266], [3.699, 2.698, 7.365], [0.057, 8.542, 10.137], [4.851, 3.197, 11.053], [3.79, 0.089, 5.533], [4.632, 4.12, 12.381], [8.681, 3.822, 6.2], [6.807, 9.943, 8.519], [9.705, 9.839, 9.666], [4.781, 9.137, 11.614], [4.597, 8.189, 5.98], [6.177, 4.528, 7.918], [0.676, 4.201, 8.544], [3.929, 2.24, 10.113], [8.748, 3.639, 7.82], [8.982, 10.395, 5.312], [0.577, 5.509, 11.964], [6.795, 5.884, 10.101], [1.889, 9.407, 6.881], [8.011, 6.479, 7.804], [9.796, 2.094, 9.708], [7.634, 0.782, 8.947], [2.153, 4.282, 9.162], [4.516, 2.015, 8.584], [4.838, 3.279, 13.737], [9.978, 0.842, 7.528], [9.97, 1.032, 5.912], [5.452, 10.163, 7.628], [8.366, 7.775, 5.489], [2.461, 2.944, 10.034], [2.732, 6.909, 7.186], [0.62, 8.951, 11.585], [0.962, 0.732, 5.305], [2.63, 9.885, 12.854], [3.699, 0.834, 10.848], [1.652, 8.598, 12.774], [9.45, 2.54, 5.553], [2.49, 1.681, 7.042], [6.796, 7.612, 12.056], [7.912, 9.303, 5.83], [6.361, 8.97, 11.384], [6.634, 9.02, 9.809], [9.066, 6.73, 6.544], [6.94, 6.062, 11.7], [4.341, 6.862, 6.84], [4.889, 5.607, 5.935], [3.941, 10.405, 12.132], [9.337, 5.275, 5.862], [9.762, 3.589, 9.066], [7.151, 10.149, 12.23], [0.046, 7.358, 6.874], [2.391, 5.597, 10.083], [9.3, 4.578, 10.217], [7.828, 9.237, 7.464], [9.748, 9.163, 23.24], [1.524, 7.511, 18.993], [6.753, 5.612, 21.11], [0.361, 0.414, 22.96], [7.079, 7.413, 24.33], [5.928, 2.163, 24.77], [4.488, 2.161, 23.25], [3.12, 9.155, 24.712], [9.496, 9.172, 21.049], [0.676, 5.664, 24.776], [9.298, 5.48, 17.229], [5.928, 5.667, 24.77], [4.212, 9.11, 21.092], [9.486, 2.144, 21.069], [7.08, 3.914, 24.336], [3.119, 5.658, 24.724], [1.693, 9.128, 20.888], [0.361, 3.912, 22.963], [9.745, 2.164, 23.242], [2.733, 7.325, 20.62], [3.083, 0.412, 22.765], [5.608, 3.911, 22.954], [3.12, 2.154, 24.729], [1.723, 5.461, 20.398], [9.747, 5.664, 23.238], [8.525, 2.104, 16.883], [0.676, 2.161, 24.78], [6.784, 0.37, 18.963], [6.988, 9.19, 20.805], [4.38, 2.223, 20.963], [1.608, 0.34, 19.078], [0.331, 9.166, 19.245], [0.45, 2.053, 19.408], [4.857, 0.687, 13.247], [6.863, 1.151, 16.961], [5.61, 7.41, 22.944], [4.491, 5.66, 23.249], [3.086, 7.399, 22.764], [8.367, 2.167, 24.708], [8.186, 7.424, 20.633], [7.006, 2.201, 20.601], [4.406, 0.352, 19.3], [1.828, 7.409, 24.349], [1.826, 3.908, 24.356], [8.336, 3.913, 22.751], [9.58, 0.447, 19.138], [3.016, 3.923, 20.562], [8.336, 0.418, 22.75], [7.077, 0.414, 24.333], [4.175, 5.687, 21.214], [2.836, 0.333, 20.658], [8.367, 9.164, 24.7], [0.251, 5.859, 18.771], [9.385, 5.713, 21.066], [8.24, 0.379, 20.601], [3.084, 3.901, 22.772], [0.677, 9.161, 24.777], [4.493, 9.16, 23.242], [0.253, 9.027, 17.088], [1.828, 0.409, 24.351], [4.693, 4.508, 19.24], [0.364, 7.414, 22.955], [8.382, 3.984, 20.563], [5.928, 9.163, 24.763], [8.368, 5.667, 24.702], [7.682, 9.772, 16.854], [8.338, 7.411, 22.748], [4.322, 7.239, 19.359], [2.335, 3.193, 18.782], [5.606, 0.413, 22.948], [2.092, 3.62, 16.888], [5.486, 8.99, 19.467], [7.64, 5.32, 17.232], [4.215, 2.638, 15.249], [6.637, 8.548, 16.313], [10.153, 0.363, 15.113], [6.419, 0.054, 13.78], [5.579, 1.745, 19.633], [2.594, 2.276, 15.206], [10.266, 3.132, 14.947], [4.075, 3.878, 16.391], [10.018, 3.906, 19.301], [6.685, 7.24, 19.221], [6.121, 9.096, 14.653], [7.333, 4.694, 18.912], [1.782, 2.164, 20.961], [8.936, 8.387, 15.15], [5.545, 5.82, 19.865], [5.72, 2.494, 18.187], [1.388, 5.339, 17.237], [6.943, 6.891, 16.521], [1.003, 8.427, 14.23], [7.173, 4.22, 16.176], [5.123, 1.336, 15.936], [7.336, 1.055, 14.677], [10.34, 9.111, 15.448], [9.988, 1.917, 15.934], [9.475, 7.504, 19.099], [0.646, 2.159, 17.236], [5.348, 8.912, 17.315]]}, "run_times": ["melt and quench of 2 cells with the learned potential PET-MAD, 64 runs (172 atoms): 2,081 to 5,936 s each on 4 vCPUs (AMD EPYC, Intel Xeon).", "r²SCAN relaxation, 128 runs (172 atoms): 104 to 733 s each on 16 vCPUs (AMD EPYC, Intel Xeon).", "HSE06 single point, 4 runs (172 atoms): 557 to 805 s each on 16 vCPUs (AMD EPYC)."]}